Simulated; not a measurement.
{"reaction": "SiH3(OSiH3) → SiH3 + OSiH3", "what": "Loss of OSiH3 from (siloxy)silane as a radical, in the gas", "ligands": {"OSiH3": "siloxo"}, "about": "Each species is calculated as one uncharged molecule in vacuum, in its lowest form found, whatever its form in a real solid, liquid or vapour. Molecules are chosen to fill series, and some have never been made.", "series": ["Loss of X from SiH3X as a radical, in the gas", "Loss of OSiH3 from Si(OSiH3)Z3 as a radical, in the gas"], "method": {"program": "The DFT code, in Gaussian basis sets, with all electrons and scalar relativity (X2C).", "structures": "Shapes, conformers and spins were searched with the learned potential OrbMol-v2. The lowest few of each spin were then relaxed in PBE0-D3(BJ), which also gave the harmonic vibrations. That used x2c-TZVPPall on C and H, and the energies' basis on other atoms.", "energies": "Single points on those structures, each with a search for lower electronic states, in x2c-TZVPPall (quadruple zeta from K on) with added diffuse functions, and with no counterpoise correction. Open shells are unrestricted, and so is a singlet where that lowers it. Each species has the spin that is lowest in ωB97M-V, which is the main method. ωB97M(2) is a double hybrid.", "CCSD(T)": "On restricted Hartree–Fock orbitals, in x2c-TZVPPall, plus MP2's change on going to x2c-QZVPPall with added diffuse functions. Hf to Hg instead have cc-pwCVTZ-PP and cc-pwCVQZ-PP, with core potentials. The valence is correlated, with any shells just under it, and the rest is frozen. It isn't extrapolated to a complete basis.", "thermal_terms": "An ideal gas at 1 bar, of rigid rotors with PBE0-D3(BJ)'s unscaled harmonic vibrations. The entropy of modes under about 100 cm⁻¹ is damped by Grimme's formula. Only one conformer counts, so entropies and free energies of floppy molecules are rough. All the methods share these terms, and the spin–orbit shift.", "charges_and_bond_orders": "Intrinsic charges and spin populations come from the DFT code's own form of intrinsic atomic orbitals, and bond orders are Wiberg–Mayer indices in similar orbitals.", "spin_orbit_coupling": "Only degenerate radicals' first-order lowering is counted, from their PBE0 orbitals, or for a free atom from the DFT code's built-in PBE atom."}, "check_against_measurements": "This reaction counts as unchecked, as the check had too few cases like it. On 36 measured main-group bond enthalpies (nearly all to H, halogens or alkyls, and none of them to Ga or In), ωB97M-V is off by a mean of 10 kJ/mol (3.1%), and passes the marks that were set beforehand.", "check_of_the_search": "Of 139 random reactions that were searched again, with 2.5 times the effort and other random starts, 0 of 263 species and 2 of 32 saddles came out over 4 kJ/mol lower. The largest fall in a barrier was 41 kJ/mol (13%). The reaction enthalpies moved by a mean of 0.1 kJ/mol (0.04%). That leaves out 1 whose repeat hadn't ended.", "products_less_reactants": {"enthalpy_at_298_K_kJ_per_mol": {"ωB97M-V": 532.6, "PBE0-D3(BJ)": 505.8, "r²SCAN-D4": 499.2, "ωB97M(2)": 536.4, "CCSD(T)": 537.5}, "agreement": "The 5 values agree on its sign. They span 38 kJ/mol, or 7% of ωB97M-V's.", "its_parts_kJ_per_mol": {"ωB97M-V electronic energy": 549.7, "spin–orbit shift": -0.7, "PBE0-D3(BJ) zero-point energy": -20.3, "heating to 298 K": 3.9}, "PBE0-D3(BJ)_entropy_at_298_K_J_per_mol_K": 153, "ωB97M-V_Gibbs_energy_at_1_bar_kJ_per_mol": {"298 K": 487, "500 K": 453, "700 K": 419}, "D3(BJ)_dispersion's_part_of_PBE0's_value_kJ_per_mol": 5.8}, "the_broken_bond_in_PBE0-D3(BJ)": {"ligand": "OSiH3", "distances_Å": {"Si–O": 1.635}, "bond_order": 0.78, "relaxed_force_constant_N_per_m": 467, "ligand's_intrinsic_charge_e": -0.47, "ligand's_Bader_charge_e": -0.84, "electronic_energy_to_part_the_unrelaxed_fragments_kJ_per_mol": 526, "their_relaxation_afterwards_kJ_per_mol": {"the rest": -1, "the ligand": -4}}, "ceilings_on_the_rate": {"method": "A rough ceiling, as no path was searched: the equilibrium constant, times the rate at which the two products would rejoin if every collision of hard spheres 5 Å across did so, and at most kT/h. A barrier to rejoining, a change of spin or the need to line up makes the real rate lower, perhaps by powers of ten. It's the forward rate alone, in the high-pressure limit, so a small molecule at a reactor's pressure can be far slower, and a surface far faster. The rates aren't checked against measurements, and an error of 10 kJ/mol changes one 8-fold at 300 °C. The methods share their entropies, whose error can be tenfold too, and isn't in the spread.", "200 °C": {"log10_of_the_rate_per_s": {"ωB97M-V": -40.6, "PBE0-D3(BJ)": -37.6, "r²SCAN-D4": -36.9, "ωB97M(2)": -41.0, "CCSD(T)": -41.1}, "spread_across_methods_in_powers_of_ten": 4.2, "in_ωB97M-V": {"set_by": "the products' parting", "ΔH_kJ_per_mol": 533, "log10_of_the_prefactor_of_exp(−ΔH/RT)_per_s": 18.2}}, "300 °C": {"log10_of_the_rate_per_s": {"ωB97M-V": -30.3, "PBE0-D3(BJ)": -27.8, "r²SCAN-D4": -27.2, "ωB97M(2)": -30.6, "CCSD(T)": -30.7}, "spread_across_methods_in_powers_of_ten": 3.5, "in_ωB97M-V": {"set_by": "the products' parting", "ΔH_kJ_per_mol": 532, "log10_of_the_prefactor_of_exp(−ΔH/RT)_per_s": 18.3}}, "400 °C": {"log10_of_the_rate_per_s": {"ωB97M-V": -23.0, "PBE0-D3(BJ)": -20.9, "r²SCAN-D4": -20.4, "ωB97M(2)": -23.3, "CCSD(T)": -23.4}, "spread_across_methods_in_powers_of_ten": 3.0, "in_ωB97M-V": {"set_by": "the products' parting", "ΔH_kJ_per_mol": 532, "log10_of_the_prefactor_of_exp(−ΔH/RT)_per_s": 18.2}}}, "species": [{"species": "SiH3(OSiH3)", "name": "(siloxy)silane", "formula": "H6OSi2", "spin": "singlet", "starts_relaxed": {"by the learned potential": 16, "by DFT, until clearly higher": 1}, "in_PBE0-D3(BJ)": {"bonds_to_the_centre": [{"ligand": "H", "count": 3, "distances_Å": {"Si–H": 1.485}, "bond_order": 0.92, "relaxed_force_constant_N_per_m": 280, "ligand's_intrinsic_charge_e": -0.15}, {"ligand": "OSiH3", "count": 1, "distances_Å": {"Si–O": 1.635}, "bond_order": 0.78, "relaxed_force_constant_N_per_m": 467, "ligand's_intrinsic_charge_e": -0.47}], "angles_degrees": {"H–Si–H": [109, 110], "H–Si–O": [108, 110]}, "centre's_charge_e": {"intrinsic": 0.92, "Bader": 2.88}, "dipole_moment_D": 0.3, "highest_filled_level_eV": -8.74, "orbital_gap_eV": 8.24, "zero_point_energy_kJ_per_mol": 143.1, "entropy_at_298_K_J_per_mol_K": 315, "strongest_harmonic_infrared_bands_[cm⁻¹,km/mol]": [[950, 771], [1121, 386], [2217, 314], [2222, 151], [2241, 199]], "atoms_Å": "Si 0.000 0.000 0.000; H 0.789 -1.037 -0.713; H 0.865 0.648 1.020; H -0.478 1.015 -0.967; Si -1.805 -1.666 1.918; O -1.304 -0.678 0.716; H -1.410 -3.068 1.625; H -3.280 -1.574 2.009; H -1.195 -1.252 3.208"}}, {"species": "SiH3", "name": "silyl radical", "formula": "H3Si", "spin": "doublet", "⟨S²⟩_in_ωB97M-V": 0.751, "starts_relaxed": {"by the learned potential": 16, "by DFT, until clearly higher": 3}, "in_PBE0-D3(BJ)": {"bonds_to_the_centre": [{"ligand": "H", "count": 3, "distances_Å": {"Si–H": 1.485}, "bond_order": 0.98, "relaxed_force_constant_N_per_m": 282, "ligand's_intrinsic_charge_e": -0.1}], "angles_degrees": {"H–Si–H": [111]}, "centre's_charge_e": {"intrinsic": 0.3, "Bader": 2.0}, "centre's_intrinsic_spin_population": 1.01, "dipole_moment_D": 0.01, "highest_filled_level_eV": -6.4, "orbital_gap_eV": 3.84, "zero_point_energy_kJ_per_mol": 55.4, "entropy_at_298_K_J_per_mol_K": 217, "strongest_harmonic_infrared_bands_[cm⁻¹,km/mol]": [[746, 54], [925, 114], [2195, 7], [2235, 209]], "atoms_Å": "Si 0.000 0.000 0.000; H 1.078 -0.775 -0.666; H 0.330 1.447 0.047; H -0.283 -0.531 1.358"}}, {"species": "OSiH3", "name": "siloxyl radical", "formula": "H3OSi", "smiles": "[O][SiH3]", "spin": "doublet", "⟨S²⟩_in_ωB97M-V": 0.754}], "run_times": ["search over shapes, conformers and spins, with the learned potential OrbMol-v2, 3 runs (4 to 9 atoms): 11 to 17 s each on 4 vCPUs (AMD EPYC).", "PBE0-D3(BJ) relaxations and vibrations, in the DFT code, 3 runs (4 to 9 atoms): 10 to 57 s each on 4 vCPUs (AMD EPYC).", "single points in four functionals, with PBE0's charges and bond orders, in the DFT code, 3 runs (4 to 9 atoms): 11 to 54 s each on 4 vCPUs (AMD EPYC).", "CCSD(T) in a triple-zeta basis, and MP2 in a quadruple-zeta one, in the DFT code (9 atoms): 17 s on 8 vCPUs (AMD EPYC).", "CCSD(T) in a triple-zeta basis, and MP2 in a quadruple-zeta one, in the DFT code, 2 runs (4 to 5 atoms): 4 to 19 s each on 4 vCPUs (AMD EPYC).", "PBE0-D3(BJ) single points of the two unrelaxed fragments, in the DFT code (5 atoms): 10 s on 4 vCPUs (AMD EPYC)."]}